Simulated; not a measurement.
{"formula": "Sc3Rh4Sb", "space_group": "R-3m", "property": "relaxed structure and formation energy", "method": {"name": "r²SCAN", "program": "dft", "known_error": "On alloys and other crystals with few anions or none in our tests, it missed measured formation enthalpies by 0.05 eV per atom and volumes by 1.5% on average. Its competing phases and elements may have used any of our builds. Put on one zero, their energies agreed within 0.13 meV per atom in nine of ten, but about one magnetic run in fifty ended in another state."}, "notes": ["A learned potential took the relaxation's first steps, and DFT finished it. No distortion of lower symmetry was looked for, except any that an order of spins or orbitals brings, so the crystal may be unstable against one.", "The values with spin–orbit coupling rest on a further run, with no atom moved. All the others leave it out.", "The hull is built from a list of measured and predicted phases of these elements, in the same method. Most of those were relaxed by a learned potential and then loosely by DFT, which in a few left the potential's cell as it was.", "In our tests the cohesive energies of 22 transition metals missed by 0.4 eV per atom on average, and a compound carries its elements' errors in proportion.", "The states at the Fermi level are averaged over about 0.1 eV.", "A label such as Sc1 counts that element's sites, in the structure's order.", "The formation energy is relative to hcp Sc (ferromagnetic in r²SCAN, unlike the real metal; the moments lower that metal by about 40 meV per Sc atom), fcc Rh and rhombohedral Sb.", "Our list of phases has no other structure of this formula, so none was compared."], "caution": "Some of these results are doubtful; see the notes after them.", "values": {"formation_energy_eV_per_atom": -0.955, "energy_above_hull_meV_per_atom": 43, "cohesive_energy_eV_per_atom": 5.5, "band_gap_eV": 0.0, "states_at_fermi_level_per_eV_per_atom": 0.67, "unenhanced_sommerfeld_coefficient_mJ_per_K2_per_mol_of_atoms": 1.58, "density_g_per_cm3": 8.38, "volume_Å3_per_atom": 16.55, "magnetic_order": "none", "formation_energy_with_spin_orbit_eV_per_atom": -0.95, "band_gap_with_spin_orbit_eV": 0.0, "states_at_fermi_level_with_spin_orbit_per_eV_per_atom": 0.66, "dimensions_of_bonding": 3, "is_polar": false, "nearest_neighbours_Å": {"Sc–Rh": 2.71, "Rh–Sb": 2.81}, "neighbours": {"Sc1": "8 Rh (2 at 2.71 and 6 at 2.77 Å) and 6 Sc at 3.23 Å", "Sc2": "8 Rh at 2.73 to 2.86 Å, 3 Sb at 3.19 Å and 3 Sc at 3.23 Å", "Rh1": "5 Sc (1 at 2.71, 3 at 2.73 and 1 at 2.86 Å), 3 Sb at 2.81 Å and 3 Rh at 3.17 Å", "Rh2": "7 Sc (3 at 2.77, 3 at 2.79 and 1 at 2.82 Å), 1 Sb at 2.82 Å and 6 Rh (3 at 3.17 and 3 at 3.20 Å)", "Sb": "8 Rh (6 at 2.81 and 2 at 2.82 Å) and 6 Sc at 3.19 Å"}, "lowest_mixture_of_other_formulas": [{"formula": "ScRh", "space_group": "Pm-3m", "share_of_atoms": 0.417, "formation_energy_eV_per_atom": -1.075, "structure_is_from": "the Materials Project"}, {"formula": "Sc2Rh5Sb", "space_group": "Pbam", "share_of_atoms": 0.333, "formation_energy_eV_per_atom": -0.864, "structure_is_from": "Alexandria"}, {"formula": "ScRhSb", "space_group": "F-43m", "share_of_atoms": 0.25, "formation_energy_eV_per_atom": -1.05, "structure_is_from": "OQMD"}], "energy_above_that_mixture_meV_per_atom": 43}, "structure": {"cell": {"a": 4.524, "c": 22.418}, "sites": [["Sc", "3a", 0, 0, 0], ["Sc", "6c", 0, 0, 0.2485], ["Rh", "6c", 0, 0, 0.1209], ["Rh", "6c", 0, 0, 0.3744], ["Sb", "3b", 0, 0, 0.5]], "relaxed_in": "r²SCAN", "before_relaxation": {"source": "a calculated one from the Alexandria database", "space_group": "R-3m", "cell": {"a": 4.555, "c": 22.542}, "sites": [["Sc", "3a", 0, 0, 0], ["Sc", "6c", 0, 0, 0.2486], ["Rh", "6c", 0, 0, 0.1213], ["Rh", "6c", 0, 0, 0.3743], ["Sb", "3b", 0, 0, 0.5]]}}, "notes_on_the_results": {"notes": ["In a separate calculation of its elastic constants at 0 K, a strain lowered the structure's energy, so it came out mechanically unstable. These values are for it undistorted.", "No lower state came from starting with parallel or opposed spins."]}, "run_times": {"relaxation_and_ground_state": ["The learned potential PET-MAD, first guess at the structure, which DFT may not use (8 atoms): 11 s on 4 vCPUs (AMD EPYC).", "r²SCAN single point, 11 runs: from 7 s (8 atoms, 256 k-points, light settings) to 37 s (16 atoms, 128 k-points, spin-polarised, light settings) on 4 vCPUs (AMD EPYC), summing to 3.2 min.", "r²SCAN relaxation (8 atoms, 256 k-points, 5 steps): 15 s on 4 vCPUs (AMD EPYC).", "r²SCAN single point with band energies (8 atoms, 392 k-points, bands at 180 k-points): 8 s on 16 vCPUs (AMD EPYC).", "r²SCAN single point with density of states (8 atoms, 196 k-points, 1,568-point k-mesh for the density of states): 17 s on 4 vCPUs (AMD EPYC).", "r²SCAN+SOC single point with density of states (8 atoms, 196 k-points, 1,568-point k-mesh for the density of states): 19 s on 16 vCPUs (AMD EPYC).", "Together these used 23 vCPU-minutes."]}}